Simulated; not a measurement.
{"formula": "MgTiO3", "space_group": "R-3", "property": "elastic stiffness", "method": {"name": "r²SCAN, from the stresses under strains of about 1% with the atoms relaxed, at 0 K", "program": "dft", "known_error": "In our tests of r²SCAN on semiconductors and insulators without moments, the bulk modulus was typically 6% from the measured one (167 crystals), and the shear modulus 4%, mostly too high (57)."}, "notes": ["The constants are the independent ones, in Voigt's notation, with x along a and y in the plane of a and b.", "The first three moduli are a polycrystal's, as Hill's means of Reuss's and Voigt's bounds, and they give the sound speeds and the Debye temperature. The hydrostatic bulk modulus is a single crystal's, in the limit of zero pressure. The minimum conductivity is Cahill's estimate of what vibrations alone would carry in the same solid fully disordered, at high temperature, and isn't the crystal's.", "An elastically stable crystal can still have unstable vibrations.", "The remaining notes are on the crystal's structure and ground state.", "In a wide-gap oxide of Ti, V, Nb, Ta, Mo or W, the gap in r²SCAN is typically 0 to 15% below the measured edge of absorption, by our tests."], "structure": {"cell": {"a": 5.054, "c": 13.879}, "sites": [["Mg", "6c", 0, 0, 0.1454], ["Ti", "6c", 0, 0, 0.356], ["O", "18f", 0.0177, 0.3717, 0.92]], "relaxed_in": "r²SCAN", "starting_structure": "a measured one from the Crystallography Open Database"}, "values": {"bulk_modulus_GPa": 179, "shear_modulus_GPa": 95.1, "young_modulus_GPa": 242, "poisson_ratio": 0.27, "elastically_stable": true, "elastic_constants_GPa": {"C11": 345, "C12": 145, "C13": 91.5, "C33": 283, "C44": 85.7, "C14": 15.5, "C15": 5.3}, "density_g_per_cm3": 3.9, "hydrostatic_bulk_modulus_GPa": 177, "bulk_modulus_bounds_GPa": [177, 181], "shear_modulus_bounds_GPa": [93.1, 97.2], "universal_anisotropy_index": 0.24, "bulk_over_shear_modulus": 1.88, "young_moduli_along_x_y_z_GPa": [267, 267, 249], "linear_compressibilities_along_x_y_z_per_TPa": [1.57, 1.57, 2.52], "longitudinal_sound_speed_km_per_s": 8.85, "transverse_sound_speed_km_per_s": 4.94, "mean_sound_speed_km_per_s": 5.5, "debye_temperature_K": 754, "minimum_lattice_thermal_conductivity_W_per_m_K": 2.2}, "measured": ["The measured bulk modulus is 161 GPa, by x-ray diffraction under pressure, on a single crystal (quoted by Okada et al., American Mineralogist, 2008).", "The measured Debye temperature is 687 K, from the speeds of sound (assessed by Okada et al., American Mineralogist, 2008).", "Crystals usually soften as they warm, so a modulus that is measured at room temperature tends to lie below the true one at 0 K.", "Measured: density 4 g/cm³.", "Measured: density 4 g/cm³ (hexagonal, approximate).", "Measured: density 3.85 g/cm³ (hexagonal, 298 K).", "Measured: longitudinal speed of sound 8.38 km/s (ilmenite structure, polycrystal).", "Measured: transverse speed of sound 4.49 km/s (ilmenite structure, polycrystal)."], "ground_state": {"method": "r²SCAN", "program": "dft", "energy_above_hull_meV_per_atom": 0, "magnetic_order": "none"}, "run_times": {"this_property": ["r²SCAN relaxation in a fixed cell for the elastic constants, 4 runs (10 atoms, 6×6×6 k-mesh): from 14 s (5 steps) to 58 s (6 steps) on 16 vCPUs (AMD EPYC), summing to 1.9 min."]}}